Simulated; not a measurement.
{"formula": "CaB4O6F2", "space_group": "P-1", "property": "band gap under pressure", "method": {"name": "r²SCAN, from cells of slightly less and more volume with the shape and atoms relaxed, at 0 K", "program": "dft", "known_error": "In our tests of r²SCAN on nine mostly stiff crystals without moments, the gap's dE/d ln V was on average 1.0 eV from the measured one and its dE/dP 7 meV per GPa, though a soft crystal's error per GPa can be many times that."}, "notes": ["The remaining notes are on the crystal's structure and ground state.", "The gap in r²SCAN is typically 20 to 30% too narrow, by our tests."], "structure": {"cell": {"a": 6.465, "b": 6.485, "c": 8.766, "alpha": 98.56, "beta": 98.55, "gamma": 119.53}, "sites": [["Ca", "2i", 0.1298, 0.3847, 0.2566], ["B", "2i", 0.0101, 0.2506, 0.8174], ["B", "2i", 0.2738, 0.1205, 0.7223], ["B", "2i", 0.3367, 0.5108, 0.693], ["B", "2i", 0.4488, 0.0407, 0.2638], ["O", "2i", 0.0532, 0.0578, 0.7538], ["O", "2i", 0.1633, 0.4803, 0.7841], ["O", "2i", 0.2439, 0.8158, 0.2371], ["O", "2i", 0.3231, 0.9363, 0.7118], ["O", "2i", 0.4278, 0.3442, 0.7022], ["O", "2i", 0.4425, 0.2471, 0.266], ["F", "2i", 0.0607, 0.2832, 0.9904], ["F", "2i", 0.2138, 0.4548, 0.5237]], "relaxed_in": "r²SCAN", "starting_structure": "a calculated one from the Open Quantum Materials Database"}, "values": {"gap_slope_with_pressure_meV_per_GPa": null, "gap_slope_with_log_volume_eV": null, "least_direct_gap_slope_with_log_volume_eV": null, "hydrostatic_bulk_modulus_GPa": null}, "ground_state": {"method": "r²SCAN", "program": "dft", "energy_above_hull_meV_per_atom": 1, "band_gap_eV": 6.5, "magnetic_order": "none"}, "notes_on_the_results": {"notes": ["Under pressure the structure rearranges, with atoms moving by up to 0.12 Å, so the numbers that follow may be far off, and don't count as results. With 2% less and more volume (steps of 0.02 in ln V), and the shape and atoms relaxed, the pressure changes by +0.74 and −0.92 GPa, which is a bulk modulus of 41.7 GPa. Each 1% of volume changes a by 0.17%, b by 0.16% and c by 0.36%, and the angles too. The r²SCAN gap changes by +110 meV when squeezed and by −103 meV when stretched, so dE/d ln V is −5.30 eV and dE/dP is 127.3 meV per GPa. The least direct gap changes by +91 meV when squeezed and by −76 meV when stretched. Those make no single slope. The squeezed side alone gives a dE/d ln V of −4.54 eV and the stretched side −3.79, and neither counts as a result."]}, "run_times": {"this_property": ["r²SCAN relaxation in a fixed cell, 11 runs (26 atoms, 144 k-points): from 25 s to 52 s (both of those: 5 steps) on 16 vCPUs (AMD EPYC), summing to 7.7 min.", "r²SCAN single point with band energies, 3 runs (26 atoms, bands at 96 k-points): from 12 s (32 k-points) to 20 s (48 k-points) on 16 vCPUs (AMD EPYC), summing to 46 s.", "Together these used 2.2 vCPU-hours."]}}